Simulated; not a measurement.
{"formula": "SrRh2Zn", "space_group": "R-3m", "property": "orbital make-up of the electronic states", "method": {"name": "r²SCAN, with Löwdin's projections of the states", "program": "our DFT code", "known_error": "In our tests on 61 crystals, our DFT code and VASP agreed within 0.05 eV on a centre and 1 point on a share nine times in ten, but another choice of orbitals often changes a share by 10 to 60% of itself, and typically moves a centre by 0.1 eV, or by 0.3 for an early metal's d and 0.7 for a metal's p."}, "notes": ["Our DFT code projects the states on free atoms' orbitals, made orthogonal by Löwdin's method, and our own script averages over energy, so counts and shares are approximate.", "A shell's centre is the mean energy of the middle 80% of its filled states, over all its element's atoms, and its marks are the means around their 10% and 90% points. Its count includes its share of the bonds, so a formally empty shell has one too.", "In our tests against measurement (in arXiv:1505.05245 and arXiv:2007.11150), r²SCAN put the d states of Zn and Cd 1.6 to 3.2 eV too high.", "Energies are from the Fermi level, and states are counted down to −12 eV, or −17 for Zn 3d. A shell may have gaps between its marks, so its centre is a mean and needn't be a level. Weight in a distant band can pull a mark far out, and the centre too.", "Densities of states are of both spins, and are converged to about 5%, except beside narrow peaks and in dips. Those at the Fermi level are averaged over about 0.1 eV, so beside a steep edge they take in its tail.", "The rest of the states lies in shells that aren't named, such as most elements' outer s, or in no orbital, as between the atoms. Most metals' empty p shells aren't projected on, so their neighbours' counts and shares take in part of that weight.", "The empty d shell of Sr is projected on for the shares, and not for the counts.", "The d shell of Sr is wide enough to take in part of the neighbours' states, so its weight at the Fermi level can be too high."], "structure": {"cell": {"a": 4.404, "c": 15.841}, "sites": [["Sr", "3a", 0, 0, 0], ["Rh", "6c", 0, 0, 0.1799], ["Zn", "3b", 0, 0, 0.5]], "relaxed_in": "r²SCAN", "starting_structure": "a calculated one from the Alexandria database"}, "values": {"filled_shells": {"Rh 4d": {"electrons_per_atom": 8.6, "centre_eV": -2.15, "lower_mark_eV": -4.0, "upper_mark_eV": -0.4}, "Zn 3d": {"electrons_per_atom": 10.0, "centre_eV": -7.0, "lower_mark_eV": -7.2, "upper_mark_eV": -6.6}}, "states_at_the_fermi_level_per_eV_per_atom": 0.64, "mean_states_per_eV_per_atom_in_ranges_from_the_fermi_level": {"−1.5 to 0 eV": 1.12, "−0.3 to 0 eV": 1.22, "0 to 0.3 eV": 0.33, "0 to 1.5 eV": 0.48}, "shares_at_the_fermi_level_percent": {"Rh 4d": 88, "Sr 4d": 3, "Zn 3d": 2, "the rest": 8}, "states_at_the_fermi_level_per_eV_per_atom_of_its_element": {"Sr 4d": 0.065, "Rh 4d": 1.13, "Zn 3d": 0.041}}, "ground_state": {"method": "r²SCAN", "program": "our DFT code", "energy_above_hull_meV_per_atom": 47, "magnetic_order": "none"}, "notes_on_the_results": {"notes": ["Within 1.5 eV of the Fermi level the density of states, per eV and atom and averaged over about 0.1 eV, is highest (1.62) at −1.45 eV. It stays above half of that from −2.88 to −0.98 eV, which reaches beyond those 1.5 eV. Within 1.5 eV of the Fermi level it is lowest (0.23) at +0.25 eV."]}, "run_times": {"this_property": ["Our DFT code, r²SCAN single point with density of states, 2 runs (4 atoms, 10×10×10 k-mesh, 18×18×18 k-mesh for the density of states): 8 s each on 16 vCPUs (AMD EPYC).", "Of these, the runs added for the analysis of the shells (methods run: r²SCAN) used 2.1 vCPU-minutes.", "Of these, the runs added for the analysis of the Fermi level (methods run: r²SCAN) used 2.1 vCPU-minutes.", "A calculation may also rest on runs that weren't added for it."]}}